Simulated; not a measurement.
{"title": "The binding of Mg–S pairs in Cu", "host": {"structure": "face-centred cubic", "space_group": "Fm-3m (225)", "sites_in_the_supercell": 108, "its_shortest_side_Å": 10.7}, "method": "Plane-wave PAW DFT in VASP 6.6.1, at 0 K and with no zero-point energy, in one periodic supercell of the ideal crystal. The learned potential PET-MAD proposed starts, and r²SCAN relaxed them. PBEsol and RPBE are single points on those structures, scaled to each one's own volume, and might themselves prefer others. All three share r²SCAN's corrections for a denser k-mesh and for elastic images. Relaxations were at a fixed lattice, at 420 eV on a 2×2×2 shifted mesh. The pairs' began shaken, and any symmetry that they nearly ended with was then made exact. The guests' values are from final single points at 500 eV, on a 4×4×4 shifted mesh, with Gaussian smearing of 0.2 eV extrapolated to none. The denser mesh is 6×6×6 shifted, with r²SCAN's density held, so VASP warns of its stress and forces, which aren't used. The potential relaxed 16 placings of the pair, and r²SCAN 3 of those: the nearest few, and the potential's lowest. So a lower form, or a bound one further apart, can have been missed. Sites are compared without the correction for images, with a replaced atom going to the bulk. No run with a guest had spin.", "definitions": "A binding energy is the total energy of the two lone guests' cells, less that of the pair's cell and the perfect one, so it's positive where they attract. It's corrected for each cell's elastic energy with its periodic images, by point dipoles in an anisotropic continuum, from r²SCAN's stresses and stiffness in all three methods. Each guest is on the site that r²SCAN found lowest for it alone, of those listed as tried, and may shift in a pair. Only the lowest place of each sort is given, and another, such as a second kind of void, can lie within 0.03 eV. The host lacks only the atoms that the guests replace. No further vacancy, antisite or third guest takes part, and nothing precipitates, though any of those may lie far lower. Spins are collinear, with no spin–orbit coupling. A relaxation volume is that by which the free crystal would swell, and a moment is that in the atom's own sphere. A guest's neighbours are the host's atoms up to 0.35 Å beyond its nearest. A lone guest's offset of under 0.1 Å from its site may only be left from a shaken start.", "lab_check": "Pairs of two substitutional guests narrowly missed one of our marks against measurements. For five first-neighbour pairs of In in Cu and Ag, measured by perturbed angular correlation (tabulated by Baumvol et al., Phys. Rev. B 22, 5115), r²SCAN's mean error is 0.032 eV, or 29% of their mean binding, where the mark was 30%. But its mean error in their differences is 78% of the mean difference, where the mark was 70%. The sign is right in those five, and in five of six others of In in Ag (measured by Sternik and Królas). The sixth, In–Mn, attracts in the lab, while r²SCAN finds next to no binding. No other host, and no non-metal guest, was checked.", "known_errors": "The cell's size is probably the largest error. Going from 108 to 256 atoms moved r²SCAN's binding energy of the closest pair by 0.004 eV (2%) for Al–Al in Cu and 0.005 (10%) for Cu–Cu in Al, but by 0.08 (48%) for Ti–O in Al, whose greatest fell by 0.06 (60%). So one of under about 0.1 eV may be the cell's, even where the methods agree. Relaxing at the coarser settings can leave 0.02 eV, which is 20% of a weak binding of 0.1 eV. In five cases, denser meshes moved r²SCAN's by up to 0.024 eV (at most 14% of a case's largest), and the other two methods', with the shared correction, by up to 0.04 (at most 42%). In two, a higher cutoff with harder datasets moved them by up to 0.008 eV (5%). Those tests moved a lone guest's relaxation volume by up to 1.3 Å³ (20%). A harder search with the same potential, from another seed, found no lower pair in 6 of 6 cases. All these tests were in Al or Cu, but for one of the self-consistent mesh in Mo. Halving the smearing moves a binding energy by 0.005 eV on average (5% of a weak one), and by up to 0.025. No second code has repeated these values.", "host's_volume_per_atom_Å³": {"r²SCAN": 11.39, "PBEsol": 11.31, "RPBE": 12.41}, "lone_guests_in_r²SCAN": {"Mg": {"site": "in place of Cu", "neighbours_Å": "12 Cu at 2.58", "off_its_site_Å": 0.0, "Bader_charge": 1.53, "principal_elastic_dipoles_eV": [5.0, 5.0, 5.0]}, "S": {"site": "in place of Cu", "other_sites_tried_eV_above_it": {"between the sites": 2.01}, "neighbours_Å": "2 Cu at 2.53, 1 Cu at 2.54, 2 Cu at 2.55, 2 Cu at 2.56, 2 Cu at 2.58, 1 Cu at 2.59, 2 Cu at 2.60", "off_its_site_Å": 0.05, "Bader_charge": -0.75, "relaxation_volume_Å³": 4.1, "principal_elastic_dipoles_eV": [4.2, 4.2, 4.2]}}, "pairs": [{"distance_Å": 2.63, "binding_energy_eV": {"r²SCAN": 0.187, "PBEsol": 0.169, "RPBE": 0.182}, "of_which_the_corrections_eV": {"for_images": 0.012, "to_the_densest_mesh": 0.014}, "r²SCAN": {"their_sites'_distance_Å": 2.53, "shared_neighbours": 4, "host's_largest_move_Å": 0.12, "Mg": {"neighbours_Å": "6 Cu at 2.59, 5 Cu at 2.61", "off_its_site_Å": 0.04, "Bader_charge": 1.54}, "S": {"neighbours_Å": "1 Cu at 2.43, 4 Cu at 2.50, 2 Cu at 2.56, 4 Cu at 2.70", "off_its_site_Å": 0.15, "Bader_charge": -0.85}}}, {"distance_Å": 3.48, "binding_energy_eV": {"r²SCAN": -0.03, "PBEsol": -0.022, "RPBE": -0.008}, "of_which_the_corrections_eV": {"for_images": 0.01, "to_the_densest_mesh": 0.016}, "r²SCAN": {"their_sites'_distance_Å": 3.57, "shared_neighbours": 4, "host's_largest_move_Å": 0.08, "Mg": {"neighbours_Å": "4 Cu at 2.57, 4 Cu at 2.58, 4 Cu at 2.61", "off_its_site_Å": 0.03, "Bader_charge": 1.53}, "S": {"neighbours_Å": "4 Cu at 2.49, 4 Cu at 2.58, 4 Cu at 2.65", "off_its_site_Å": 0.12, "Bader_charge": -0.75}}}, {"distance_Å": 4.4, "binding_energy_eV": {"r²SCAN": 0.004, "PBEsol": 0.008, "RPBE": 0.015}, "of_which_the_corrections_eV": {"for_images": 0.01, "to_the_densest_mesh": 0.01}, "r²SCAN": {"their_sites'_distance_Å": 4.37, "shared_neighbours": 2, "host's_largest_move_Å": 0.06, "Mg": {"neighbours_Å": "3 Cu at 2.57, 8 Cu at 2.58, 1 Cu at 2.59", "off_its_site_Å": 0.02, "Bader_charge": 1.53}, "S": {"neighbours_Å": "6 Cu at 2.55, 1 Cu at 2.56, 1 Cu at 2.57, 4 Cu at 2.58", "off_its_site_Å": 0.02, "Bader_charge": -0.75}}}], "greatest_binding_energy_of_these_eV": {"r²SCAN": 0.187, "PBEsol": 0.169, "RPBE": 0.182}, "the_methods'_agreement": {"the_closest_form": "attracts in r²SCAN, PBEsol and RPBE", "each_method's_lowest_form": "attracts in r²SCAN, PBEsol and RPBE", "methods_that_prefer_another_form_than_r²SCAN's_by_over_0.02_eV": "none"}, "pairing_constant": {"about": "The number of pairs over the product of the lone guests' numbers, all three counted per host atom, in a dilute solution at equilibrium. It's summed over the listed forms that bind, each by its number of orientations, and has no vibrational or magnetic entropy, so it's good only to an order of magnitude at best. It's less sure where a lone guest rattles on its site, as F does in Cu, whose 24 orientations could as well count as one. The guests may not move fast enough to reach it.", "log10_at_100_°C": {"r²SCAN": 3.6, "PBEsol": 3.4, "RPBE": 3.5}, "log10_at_400_°C": {"r²SCAN": 2.5, "PBEsol": 2.4, "RPBE": 2.5}}, "atoms_near_r²SCAN's_lowest_pair_Å": "Mg 0.00 0.00 0.00; S 1.86 -1.86 0.00; Cu 3.58 -3.58 0.00; Cu 1.75 -3.57 1.82; Cu 1.75 -3.57 -1.82; Cu 3.57 -1.75 1.82; Cu 3.57 -1.75 -1.82; Cu 3.55 0.06 0.00; Cu -0.06 -3.55 0.00; Cu -1.84 0.03 1.82; Cu -0.03 1.84 1.82; Cu -1.84 0.03 -1.82; Cu -0.03 1.84 -1.82; Cu 1.79 1.87 0.00; Cu -1.87 -1.79 0.00; Cu 1.80 0.08 1.88; Cu 1.80 0.08 -1.88; Cu -0.08 -1.80 1.88; Cu -0.08 -1.80 -1.88; Cu -1.85 1.85 0.00", "run_times": ["a reference's energy against its size, by r²SCAN in VASP (1 atoms): 138 s on 32 vCPUs (AMD EPYC).", "a reference's energy against its size, by PBEsol in VASP (1 atoms): 50 s on 32 vCPUs (AMD EPYC).", "a reference's energy against its size, by RPBE in VASP (1 atoms): 55 s on 32 vCPUs (AMD EPYC).", "a relaxation by r²SCAN at the quick settings, in VASP, 10 runs (108 to 109 atoms): 539 to 5,120 s each on 32 vCPUs (AMD EPYC, Intel Xeon).", "the strained host, for its stiffness, by r²SCAN in VASP, 6 runs (1 atoms): 391 to 592 s each on 32 vCPUs (AMD EPYC).", "tests of the perfect cell for a distortion and a moment, by r²SCAN in VASP (108 atoms): 4,659 s on 32 vCPUs (AMD EPYC).", "a single point by r²SCAN at the final settings, and on a denser mesh with its density held, in VASP, 9 runs (108 to 109 atoms): 1,331 to 12,973 s each on 32 vCPUs (AMD EPYC, Intel Xeon).", "a search with the learned potential PET-MAD, 5 runs: 28 to 152 s each on 8 vCPUs (AMD EPYC, Intel Xeon).", "a single point by PBEsol at the final settings, in VASP, 6 runs (108 atoms): 366 to 2,079 s each on 32 vCPUs (AMD EPYC, Intel Xeon).", "a single point by RPBE at the final settings, in VASP, 6 runs (108 atoms): 449 to 3,473 s each on 32 vCPUs (AMD EPYC)."]}